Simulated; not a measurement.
{"formula": "AgBiSnS4", "space_group": "Imma", "property": "effective masses", "method": {"name": "r²SCAN+rVV10 without spin–orbit coupling or phonons, as the bare bands' conductivity masses, averaged over each edge's carriers at 300 K", "program": "The DFT code and BoltzTraP2 26.3.1"}, "notes": ["A carrier's mass is the harmonic mean over directions.", "The distance to the next band is the least at one k-point, among the states within 0.1 eV of the edge.", "Spin–orbit coupling on its heavy atoms can change the masses markedly.", "Coordinates of k are in the reciprocal axes of the conventional cell.", "The remaining notes are on the crystal's structure and ground state.", "r²SCAN+rVV10 puts Cu's and Ag's filled d levels too high, so such a compound's gap is typically 0.6 to 1.1 eV too narrow, and can close."], "caution": "Some of these results are doubtful; see the notes after them.", "values": {"electron_mass_mₑ": 0.31, "electron_masses_by_direction_mₑ": {"along b": 0.24, "along a": 0.35, "along c": 0.41}, "electron_density_of_states_mass_mₑ": 0.32, "effective_density_of_conduction_states_at_300_K_per_cm3": 4.5e+18, "conduction_bottom_at": "Γ", "distance_to_the_next_conduction_band_eV": 0.06, "hole_mass_mₑ": 1.4, "hole_masses_by_direction_mₑ": {"along c": 0.68, "along b": 2.1, "along a": 4.2}, "hole_density_of_states_mass_mₑ": 2.5, "effective_density_of_valence_states_at_300_K_per_cm3": 9.9e+19, "valence_top_at": "zone-boundary point k = (0, 0, 1)", "distance_to_the_next_valence_band_eV": 0.13}, "structure": {"cell": {"a": 7.722, "b": 7.891, "c": 11.138}, "sites": [["Ag", "4e", 0, 0.25, 0.6272], ["Bi", "4a", 0, 0, 0], ["Sn", "4c", 0.25, 0.25, 0.25], ["S", "8h", 0, 0.0242, 0.2522], ["S", "8i", 0.2527, 0.25, 0.0222]], "relaxed_in": "r²SCAN+rVV10", "starting_structure": "a calculated one from the Alexandria database"}, "ground_state": {"method": "r²SCAN+rVV10", "program": "dft", "energy_above_hull_meV_per_atom": 26, "magnetic_order": "none"}, "notes_on_the_results": {"notes": ["The gap of these bands, 0.38 eV, is well under HSE06's with spin–orbit coupling, 0.76, so a light band's mass is probably too light."], "on_the_method": {"known_error": "These bands' gap is far from HSE06's, which our tests don't cover, and a light band's mass can then be off by a factor of two or more."}}, "run_times": {"this_property": ["r²SCAN+rVV10 single point with band energies, 6 runs (14 atoms, 72 k-points): from 9 s (bands at 38 k-points) to 27 s (bands at 320 k-points) on 16 vCPUs (AMD EPYC), summing to 1.9 min.", "BoltzTraP2, band interpolation and Boltzmann transport (14 atoms, 4 bands, 626 irreducible k-points): 16 s on 4 vCPUs (AMD EPYC).", "Together these used 32 vCPU-minutes."]}}